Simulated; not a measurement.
{"defect": "a vacancy of N", "place": "0.8 Å into the GaN from interface 2, the N face, (000-1), of GaN under Si₃N₄", "stack": "Si₃N₄ on the polar faces of GaN", "series": ["the N vacancy in a stack of Si₃N₄ on the polar faces of GaN, by its depth at interface 2, the N face, (000-1), of GaN under Si₃N₄"], "model": "The clean cell has 292 atoms and is 11.5 × 11.5 Å in the plane. It repeats 12 Å of GaN and 11 Å of amorphous Si₃N₄, with no vacuum. In the plane the GaN has r²SCAN's lattice constant (a = 3.184 Å). The film is one small network of about 3.0 g/cm³, which stands in for the glass. 10% of its atoms are H, which its band edges and permittivity leave out. Interface 1 has 13 Ga–N bonds to the film. Interface 2 has seven N–Si bonds to the film, with three threefold N atoms left unbonded to it. Both faces' bonding was chosen by counting electrons, to fill every bond and to offset the crystal's polarisation. In r²SCAN the highest filled level, which lies mostly on N in the film, is 0.4 eV over the channel's valence edge. The cell has one twofold N atom, five fourfold N atoms and one fivefold Si atom. The cell is one of 48 networks that were annealed by switching bonds under a model of springs, with 21 H atoms on chosen sorts of site. The learned potential PET-MAD relaxed the lowest, and r²SCAN chose among eight for a low energy, a clean gap, a small field in the channel and a usual density. The cell was aged until 47 anneals and pushes with PET-MAD proposed nothing that r²SCAN put 0.01 eV lower. r²SCAN then relaxed its atoms and its period. A real interface has many local structures, and this is only one.", "method": "Plane-wave PAW DFT in our DFT code, with waves that fade out about a cutoff of 510 eV and end at 561, the one k-point (¼, ¼, ¼) and 0.01 eV of Gaussian smearing. The meta-GGA r²SCAN and the screened hybrid HSE06 each relaxed all the atoms, at a fixed lattice. The learned potential PET-MAD, which knows no charge, relaxed 86 starts near this site and proposed 26 forms. Rough neutral single points, and then the relaxed states' orbitals, suggested which charges could be stable with the Fermi level between about 0.0 and 4.7 eV on HSE06's scale below. No charge past ±4 was tried, nor past ±2 in a cell that differs from the clean one only by an O atom or an added H. r²SCAN relaxed the likeliest forms, and some that were built by rule, with the charge +4, +3, +2, +1, 0, −1, −2, −3 or −4. In each charge that it held, it also relaxed any new form among the lowest two that another learned potential found from those forms and 32 or more distortions. That search had two rounds, whose starts and forms are counted together, repeats included. The second had more and other distortions, and handed up to twice as many forms to r²SCAN. HSE06 relaxed the lowest of them and further starts, with the charge +1, 0, −1, −2, −3 or −4. Each charge's lowest state was then solved again, in every functional, with a free spin and a search for lower electronic states. A charge counts only if it stays at the defect. Its periodic images are removed by this study's own solution of Komsa and Pasquarello's model, with a Gaussian charge and a fitted dipole between layers of calculated permittivity, lined up at the far atoms. As a check, HSE06 relaxed each state again in a cell of twice the area, without that search. A layer's band edges are calculated apart, in the same functional on a k-mesh, and lined up by the potential at its inner atoms. They are the bulk material's, and lack a thin layer's confinement, though a monolayer's are those of the lone sheet. A crystal's have r²SCAN's shift from spin–orbit coupling, which nothing else has, and a glass's lie in the tails of its bands. No energy has vibrations or temperature.", "known_errors": "Against 10 measured levels of dangling bonds at Si and SiC under SiO₂, HSE06 was 0.58 eV off on average (28% of the gap). That failed our check, as it did no better between like cases than predicting no change. On Si its +1/0 levels were on average 0.31 eV too low (28%), and its 0/−1 levels 0.13 eV too high (12%). On SiC those of a C adatom over a second-layer C, which may not be the measured centre, were 2.01 eV too high (62%). On the hollow site, which was tried afterwards, its +1/0 level was 0.43 eV too low (13%), and its 0/−1 level 0.92 eV too high (28%). Against 46 measured levels of main-group defects in bulk crystals, placed in the middle of such stacks' channels, HSE06 gave a value for 43, and was 0.13 eV off on average (7% of the gap). That missed our marks, but beat predicting no change between like cases. Against 24 measured levels of transition metals placed likewise, HSE06 was 0.18 eV off on average (13% of the gap). That passed our check. Against 9 measured levels in insulators, which are less surely assigned, HSE06 gave a value for 7, and was 0.54 eV off on average (8% of the insulator's calculated gap), mostly too low. That missed our marks, but beat predicting no change between like cases. Against 36 measured valence offsets at insulators, HSE06 was 0.73 eV off on average (36% of their size), mostly too low. That missed our marks, but beat predicting no change between like cases. HSE06's isotropic hyperfine couplings were a median of 22% from 9 measured ones. That missed our marks, but beat predicting no change between like cases. This stack's HSE06 barrier for holes from amorphous Si₃N₄ into GaN, at its (0001) face, is 0.10 eV (23%) over the median of 4 laboratories' measurements, which span 1.6 eV. This stack's HSE06 barrier for holes from GaN into amorphous Si₃N₄, at its (000-1) face, is 0.51 eV (11% of the latter layer's calculated gap) under the median of 2 laboratories' measurements. At the nitride's K centre (a dangling bond on Si with three N behind it), HSE06 had the neutral's spin on that Si, as measured, at 6 of 6 sites, and the measured negative U at 2 of 6 sites (with no value at 1). The mean of its two levels was 1.22 eV too low (27% of the gap). This is no independent check. A 4×4 k-mesh moved r²SCAN's formation energies of seven defects by up to 0.03 eV (about 1%) in a stack on Si that is 12 Å wide, and a Si vacancy's by 0.18 eV (about 5%) in one of 11 Å. The search for forms had one round unless the method says two, and it can miss a lower one, above all in a glass. After one round, a harder search put some charge over 0.1 eV lower in r²SCAN in 18 of 70 random defects, by 0.55 eV on average (19% of those formation energies) and up to 1.3. After two, a third round did so in 8 of 50 others, by 0.47 eV on average (23% of those formation energies) and up to 1.0. A state with fewer than two unpaired electrons had our DFT code's light search for lower electronic states, and its standard one lowered none of 180 such states. In 139 defects, VASP's r²SCAN levels on the same structures differed by 0.02 eV on average (0.8% of the first layer's HSE06 gap).", "notes": ["A cell of twice the area moves HSE06's energy of charge −1 by +0.20 eV, −2 by +0.16 eV and −3 by +0.18 eV, so the values aren't converged to better than that.", "In HSE06 the valence band of amorphous Si₃N₄ reaches into the gap of GaN, to 0.28 eV, so a level or a Fermi level under that lies in that band.", "At a level outside the gap of GaN, one of the two charges would in time give its carrier to those bands. It stays at the defect here, since this thin cell's gap is wider or its own atoms hold it."], "conventions": "Edges, levels and orbitals count from each functional's own valence edge of GaN, where that layer comes nearest to the defect. A formation energy has the Fermi level there, and exchanges atoms with N₂ molecules. Atoms keep their numbers in the clean stack. The near atoms' places count from the defect's centre, with z across the layers. Each is at its periodic image nearest that, so a bond may cross the cell's edge. An IAO charge is an atom's charge in our DFT code's intrinsic atomic orbitals. A distortion includes any shift of whole layers against each other, which so small a cell can exaggerate.", "the_site_in_the_clean_stack_in_HSE06": {"atoms": [{"atom": "N2", "bonds_angstrom": ["Si 1.724", "Ga 1.927", "Ga 1.990", "Ga 1.995"], "bond_angles_degrees": [105.0, 105.3, 109.0, 109.8, 111.3, 116.3], "iao_charge": -0.92}], "distances_between_its_neighbours_angstrom": [2.9, 2.95, 3.07, 3.21, 3.24, 3.33]}, "band_edges_eV": {"HSE06": {"GaN": {"valence": 0.0, "conduction": 3.21}, "amorphous Si₃N₄": {"valence": 0.28, "conduction": 4.72}}, "HISS": {"GaN": {"valence": 0.0, "conduction": 4.06}, "amorphous Si₃N₄": {"valence": 0.21, "conduction": 5.49}}, "TASK": {"GaN": {"valence": 0.0, "conduction": 3.11}, "amorphous Si₃N₄": {"valence": 0.36, "conduction": 4.87}}, "r²SCAN": {"GaN": {"valence": 0.0, "conduction": 2.36}, "amorphous Si₃N₄": {"valence": 0.37, "conduction": 3.92}}, "G₀W₀ from HSE06, in the bulk crystal, on HSE06's scale, with no like correction to the defect's levels": {"known_error": "G₀W₀'s edges aren't shown to be better than the hybrids'. It has no vertex terms or vibrations, its gap of Si is 1.41 eV, or 26% over the 1.12 measured at room temperature, and a start from r²SCAN made seven crystals' gaps 6 to 15% narrower.", "GaN": {"valence": -0.8, "conduction": 3.11}}}, "lowest held charges as the Fermi level rises through the gap of GaN": {"HSE06": ["+1", "−1", "−2"], "HISS": ["+1", "−1", "−2", "−3"], "TASK": ["+1", "−1", "−2", "−3"], "r²SCAN": ["+1", "−1"]}, "charge_transition_levels": [{"charges": "+1/0", "eV": {"HSE06": 2.7, "HISS": 3.12, "TASK": 2.36, "r²SCAN": 2.09}, "against GaN": {"in the gap": ["HSE06", "HISS", "TASK", "r²SCAN"]}, "in_HSE06": {"both_charges_can_be_the_lowest": false, "mass_weighted_distortion_angstrom_root_u": 3.3, "from the edges of GaN, eV": {"over_valence": 2.7, "under_conduction": 0.51}, "from the edges of amorphous Si₃N₄, eV": {"over_valence": 2.42, "under_conduction": 2.03}, "at the fixed atoms of charge +1": {"vertical_level_eV": 3.48, "relaxation_energy_eV": 0.78}, "at the fixed atoms of charge 0": {"vertical_level_eV": 1.86, "relaxation_energy_eV": 0.84}, "eV in a cell of twice the area": 2.7}}, {"charges": "+1/−1", "eV": {"HSE06": 2.33, "HISS": 2.64, "TASK": 2.08, "r²SCAN": 1.74}, "against GaN": {"in the gap": ["HSE06", "HISS", "TASK", "r²SCAN"]}, "in_HSE06": {"both_charges_can_be_the_lowest": true, "mass_weighted_distortion_angstrom_root_u": 16.0, "note": "The two charges differ in their bonds, so the distortion and any relaxation energy include that rebonding, which may have a barrier.", "from the edges of GaN, eV": {"over_valence": 2.33, "under_conduction": 0.88}, "from the edges of amorphous Si₃N₄, eV": {"over_valence": 2.05, "under_conduction": 2.39}, "eV in a cell of twice the area": 2.43}}, {"charges": "0/−1", "eV": {"HSE06": 1.96, "HISS": 2.16, "TASK": 1.8, "r²SCAN": 1.39}, "against GaN": {"in the gap": ["HSE06", "HISS", "TASK", "r²SCAN"]}, "in_HSE06": {"both_charges_can_be_the_lowest": false, "mass_weighted_distortion_angstrom_root_u": 16.0, "note": "The two charges differ in their bonds, so the distortion and any relaxation energy include that rebonding, which may have a barrier.", "from the edges of GaN, eV": {"over_valence": 1.96, "under_conduction": 1.25}, "from the edges of amorphous Si₃N₄, eV": {"over_valence": 1.68, "under_conduction": 2.76}, "at the fixed atoms of charge 0": {"vertical_level_eV": 3.65, "relaxation_energy_eV": 1.69}, "eV in a cell of twice the area": 2.16}}, {"charges": "−1/−2", "eV": {"HSE06": 3.14, "HISS": 3.59, "TASK": 2.81, "r²SCAN": 2.52}, "against GaN": {"in the gap": ["HSE06", "HISS", "TASK"], "over the conduction edge": ["r²SCAN"]}, "in_HSE06": {"both_charges_can_be_the_lowest": true, "mass_weighted_distortion_angstrom_root_u": 3.7, "from the edges of GaN, eV": {"over_valence": 3.14, "under_conduction": 0.07}, "from the edges of amorphous Si₃N₄, eV": {"over_valence": 2.86, "under_conduction": 1.58}, "at the fixed atoms of charge −1": {"vertical_level_eV": 3.75, "relaxation_energy_eV": 0.61}, "at the fixed atoms of charge −2": {"vertical_level_eV": 2.44, "relaxation_energy_eV": 0.71}, "eV in a cell of twice the area": 3.11}}, {"charges": "−2/−3", "eV": {"HSE06": 3.33, "HISS": 3.74, "TASK": 2.98, "r²SCAN": 2.77}, "against GaN": {"over the conduction edge": ["HSE06", "r²SCAN"], "in the gap": ["HISS", "TASK"]}, "in_HSE06": {"both_charges_can_be_the_lowest": true, "mass_weighted_distortion_angstrom_root_u": 3.9, "note": "The two charges differ in their bonds, so the distortion and any relaxation energy include that rebonding, which may have a barrier.", "from the edges of GaN, eV": {"over_valence": 3.33, "under_conduction": -0.12}, "from the edges of amorphous Si₃N₄, eV": {"over_valence": 3.05, "under_conduction": 1.39}, "at the fixed atoms of charge −2": {"vertical_level_eV": 4.03, "relaxation_energy_eV": 0.7}, "at the fixed atoms of charge −3": {"vertical_level_eV": 2.58, "relaxation_energy_eV": 0.75}, "eV in a cell of twice the area": 3.34}}], "U = E(q+1) + E(q−1) − 2E(q), in eV, by q": {"0": {"HSE06": -0.74, "HISS": -0.96, "TASK": -0.57, "r²SCAN": -0.69}, "−1": {"HSE06": 1.18, "HISS": 1.43, "TASK": 1.02, "r²SCAN": 1.13}, "−2": {"HSE06": 0.19, "HISS": 0.15, "TASK": 0.17, "r²SCAN": 0.25}}, "charge_states": [{"charge": "+1", "formation_energy_eV": {"HSE06": 1.62, "HISS": 1.72, "r²SCAN": 2.32}, "in_HSE06": {"net_spin_moment_mu_B": 0, "atoms": [{"atom": "Si192", "bonds_angstrom": {"N254": 1.689, "N274": 1.755, "N244": 1.823, "Ga28": 2.651}, "bond_angles_degrees": [89.2, 95.0, 101.9, 106.4, 119.1, 140.2], "iao_charge": 1.1, "iao_charge_in_the_clean_stack": 1.43}, {"atom": "Ga28", "bonds_angstrom": {"N43": 1.944, "N10": 1.988, "N3": 2.046, "Si192": 2.651}, "bond_angles_degrees": [89.8, 90.7, 105.9, 107.7, 112.5, 144.7], "iao_charge": 0.55, "iao_charge_in_the_clean_stack": 0.83}, {"atom": "Ga16", "bonds_angstrom": {"N1": 1.829, "N31": 1.939, "N9": 1.944}, "bond_angles_degrees": [111.3, 113.8, 119.8], "iao_charge": 0.77, "iao_charge_in_the_clean_stack": 0.83}, {"atom": "Ga18", "bonds_angstrom": {"N5": 1.818, "N33": 1.888, "N4": 1.903}, "bond_angles_degrees": [111.2, 116.9, 117.7], "iao_charge": 0.8, "iao_charge_in_the_clean_stack": 0.85}], "distances_across_the_defect_angstrom": {"Si192–Ga28": 2.65, "Si192–Ga16": 3.07, "Si192–Ga18": 3.28, "Ga28–Ga18": 3.3, "Ga28–Ga16": 3.38, "Ga16–Ga18": 3.56}, "largest_move_of_a_host_atom_angstrom": {"within 5 Å": 0.22, "beyond": 0.06}, "localised_orbitals": [{"eV": 3.25, "spin": "both", "filling": 0.0, "share_on_the_near_atoms": 0.78, "largest_shares": {"Ga16": 0.19, "Si192": 0.11, "Ga28": 0.1, "Ga18": 0.09}}, {"eV": 3.52, "spin": "both", "filling": 0.0, "share_on_the_near_atoms": 0.66, "largest_shares": {"Ga18": 0.17, "Si192": 0.09, "Ga16": 0.07, "Ga28": 0.07}}, {"eV": 4.32, "spin": "both", "filling": 0.0, "share_on_the_near_atoms": 0.36, "largest_shares": {"Ga28": 0.09, "Si192": 0.07, "N43": 0.04, "Ga16": 0.02}}], "included_correction_for_periodic_images_eV": 0.11, "near_atoms_angstrom": {"Si192": [-0.17, 0.06, -1.68], "Ga28": [-1.2, 1.23, 0.47], "Ga16": [-0.39, -2.05, 0.53], "Ga18": [2.03, 0.57, 0.7], "N274": [1.14, -1.02, -2.14], "N254": [0.29, 1.5, -2.43], "N244": [-1.86, -0.31, -2.26], "N43": [-1.23, 1.23, 2.41], "N31": [-0.39, -1.83, 2.46], "N9": [-2.06, -2.33, -0.41], "Ga47": [0.05, -0.07, 3.15], "N10": [-3.04, 0.83, -0.17], "N3": [-0.72, 3.06, -0.31], "N33": [1.83, 0.43, 2.57], "N4": [3.08, -0.86, 0.01], "N5": [2.32, 2.22, 0.0], "N1": [0.96, -3.17, -0.01]}}, "change of HSE06's formation energy in a cell of twice the area, eV": 0.0}, {"charge": "0", "formation_energy_eV": {"HSE06": 4.32, "HISS": 4.84, "r²SCAN": 4.41}, "in_HSE06": {"net_spin_moment_mu_B": 1, "atoms": [{"atom": "Si192", "bonds_angstrom": {"N254": 1.697, "N274": 1.792, "N244": 1.851, "Ga28": 2.524}, "bond_angles_degrees": [91.4, 98.0, 99.9, 107.3, 116.2, 140.2], "iao_charge": 1.07, "iao_charge_in_the_clean_stack": 1.43}, {"atom": "Ga28", "bonds_angstrom": {"N43": 1.982, "N10": 1.999, "N3": 2.067, "Si192": 2.524}, "bond_angles_degrees": [91.4, 93.0, 105.9, 107.5, 111.0, 143.9], "iao_charge": 0.53, "iao_charge_in_the_clean_stack": 0.83}, {"atom": "Ga16", "bonds_angstrom": {"N1": 1.853, "N31": 1.986, "N9": 2.035}, "bond_angles_degrees": [108.5, 110.0, 113.1], "iao_charge": 0.63, "iao_charge_in_the_clean_stack": 0.83}, {"atom": "Ga18", "bonds_angstrom": {"N5": 1.862, "N33": 1.92, "N4": 1.942}, "bond_angles_degrees": [110.2, 110.3, 110.6], "iao_charge": 0.66, "iao_charge_in_the_clean_stack": 0.85}], "distances_across_the_defect_angstrom": {"Si192–Ga28": 2.52, "Si192–Ga16": 2.98, "Ga16–Ga18": 3.13, "Si192–Ga18": 3.15, "Ga28–Ga18": 3.18, "Ga28–Ga16": 3.29}, "new_bonds_angstrom": {"Ga28–Si192": 2.52}, "largest_move_of_a_host_atom_angstrom": {"within 5 Å": 0.21, "beyond": 0.11}, "hirshfeld_spins": {"Ga16": 0.17, "Ga18": 0.17, "Si192": 0.11, "Ga28": 0.1}, "hyperfine_couplings_MHz": [{"atom": "Ga16", "isotope": "Ga-69", "isotropic": 665.8, "principal_values": [618.2, 621.5, 757.7]}, {"atom": "Ga18", "isotope": "Ga-69", "isotropic": 665.7, "principal_values": [620.7, 623.0, 753.5]}, {"atom": "Ga28", "isotope": "Ga-69", "isotropic": 550.8, "principal_values": [519.0, 522.3, 611.0]}, {"atom": "Si192", "isotope": "Si-29", "isotropic": -129.9, "principal_values": [-155.4, -118.3, -116.1]}], "localised_orbitals": [{"eV": 2.12, "spin": "up", "filling": 1.0, "share_on_the_near_atoms": 0.85, "largest_shares": {"Ga16": 0.16, "Ga18": 0.16, "Si192": 0.11, "Ga28": 0.1}}, {"eV": 3.45, "spin": "down", "filling": 0.0, "share_on_the_near_atoms": 0.81, "largest_shares": {"Ga16": 0.17, "Ga18": 0.14, "Si192": 0.1, "Ga28": 0.1}}, {"eV": 3.83, "spin": "up", "filling": 0.0, "share_on_the_near_atoms": 0.6, "largest_shares": {"Ga18": 0.12, "Ga16": 0.12, "Si192": 0.07, "Ga28": 0.06}}, {"eV": 3.96, "spin": "down", "filling": 0.0, "share_on_the_near_atoms": 0.42, "largest_shares": {"Ga18": 0.07, "Ga16": 0.06, "Si192": 0.05, "Ga28": 0.05}}], "included_correction_for_periodic_images_eV": 0.0, "near_atoms_angstrom": {"Si192": [-0.21, 0.13, -1.65], "Ga28": [-1.2, 1.23, 0.39], "Ga16": [-0.23, -1.91, 0.52], "Ga18": [1.86, 0.41, 0.71], "N274": [1.11, -0.98, -2.11], "N254": [0.29, 1.53, -2.46], "N43": [-1.21, 1.21, 2.37], "N244": [-1.9, -0.3, -2.29], "N9": [-2.01, -2.3, -0.4], "N5": [2.27, 2.11, 0.07], "N31": [-0.37, -1.86, 2.5], "Ga47": [0.06, -0.09, 3.15], "N10": [-3.08, 0.83, -0.17], "N3": [-0.72, 3.11, -0.33], "N33": [1.85, 0.4, 2.63], "N4": [3.13, -0.89, 0.03], "N1": [0.99, -3.2, 0.0]}}, "change of HSE06's formation energy in a cell of twice the area, eV": 0.0, "higher_forms_without_the_electronic_search": {"r²SCAN": [{"eV_higher": 0.33, "net_spin_moment_mu_B": 1, "new_bonds_angstrom": {"Ga18–Si192": 2.48}, "broken_bonds_angstrom": {"Si192–N244": 3.19}}]}}, {"charge": "−1", "formation_energy_eV": {"HSE06": 6.28, "HISS": 6.99, "r²SCAN": 5.8}, "in_HSE06": {"net_spin_moment_mu_B": 0, "atoms": [{"atom": "Si192", "bonds_angstrom": {"N254": 1.696, "N274": 1.696, "Si188": 2.426, "Ga18": 2.534}, "bond_angles_degrees": [70.7, 97.7, 109.5, 119.7, 124.6, 128.8], "iao_charge": 0.81, "iao_charge_in_the_clean_stack": 1.43}, {"atom": "Ga28", "bonds_angstrom": {"N43": 1.953, "N10": 1.994, "N3": 2.021}, "bond_angles_degrees": [104.5, 106.8, 113.2], "iao_charge": 0.65, "iao_charge_in_the_clean_stack": 0.83}, {"atom": "Ga16", "bonds_angstrom": {"N1": 1.791, "N274": 1.885, "N9": 1.899}, "bond_angles_degrees": [99.2, 111.1, 134.9], "iao_charge": 0.85, "iao_charge_in_the_clean_stack": 0.83}, {"atom": "Ga18", "bonds_angstrom": {"N5": 1.858, "N33": 1.908, "N4": 1.969, "Si192": 2.534}, "bond_angles_degrees": [84.8, 85.6, 106.3, 112.0, 113.9, 150.5], "iao_charge": 0.62, "iao_charge_in_the_clean_stack": 0.85}, {"atom": "N31", "bonds_angstrom": {"Ga47": 1.881, "Ga54": 1.882, "Ga46": 1.898}, "bond_angles_degrees": [109.3, 109.6, 109.8], "iao_charge": -0.9, "iao_charge_in_the_clean_stack": -0.86}, {"atom": "Si188", "bonds_angstrom": {"N259": 1.683, "N249": 1.728, "N4": 1.733, "Si192": 2.426}, "bond_angles_degrees": [94.5, 107.5, 108.1, 111.3, 116.3, 118.9], "iao_charge": 1.22, "iao_charge_in_the_clean_stack": 1.49}, {"atom": "N274", "bonds_angstrom": {"Si192": 1.696, "Si187": 1.698, "Ga16": 1.885}, "bond_angles_degrees": [105.1, 117.4, 132.7], "iao_charge": -1.11, "iao_charge_in_the_clean_stack": -1.07}, {"atom": "Si189", "bonds_angstrom": {"N235": 1.691, "N257": 1.743, "N244": 1.782, "N248": 1.798}, "bond_angles_degrees": [85.5, 109.1, 110.2, 110.5, 112.4, 125.2], "iao_charge": 1.48, "iao_charge_in_the_clean_stack": 1.46}], "distances_across_the_defect_angstrom": {"Si192–Ga18": 2.53, "Si192–Ga16": 2.84, "Si192–Ga28": 3.03, "Ga28–Ga18": 3.12, "Ga28–Ga16": 3.6, "Ga16–Ga18": 3.68}, "new_bonds_angstrom": {"Ga16–N274": 1.88, "Ga18–Si192": 2.53, "Si188–Si192": 2.43, "Si189–N244": 1.78, "Si223–N250": 2.14}, "broken_bonds_angstrom": {"Ga16–N31": 2.97, "Si188–N274": 3.14, "Si189–N273": 3.23, "Si192–N244": 4.06}, "largest_move_of_a_host_atom_angstrom": {"within 5 Å": 1.19, "beyond": 1.02}, "localised_orbitals": [{"eV": 3.52, "spin": "both", "filling": 0.0, "share_on_the_near_atoms": 0.69, "largest_shares": {"Ga28": 0.22, "Si192": 0.13, "Ga18": 0.08, "Si188": 0.07}}, {"eV": 4.6, "spin": "both", "filling": 0.0, "share_on_the_near_atoms": 0.6, "largest_shares": {"Ga16": 0.21, "Ga28": 0.07, "N1": 0.05, "N9": 0.05}}, {"eV": 5.09, "spin": "both", "filling": 0.0, "share_on_the_near_atoms": 0.4, "largest_shares": {"Ga18": 0.07, "Si192": 0.06, "Ga28": 0.06, "Si201": 0.04}}], "included_correction_for_periodic_images_eV": 0.01, "near_atoms_angstrom": {"Ga28": [-1.0, 1.26, 0.46], "Si192": [0.98, 0.2, -1.58], "Ga16": [-0.2, -2.13, -0.45], "Ga18": [2.03, 0.55, 0.7], "N274": [0.16, -1.21, -2.06], "N254": [0.37, 1.53, -2.44], "N10": [-2.81, 0.8, -0.22], "N43": [-1.11, 1.26, 2.41], "N31": [-0.27, -1.81, 2.5], "Ga47": [0.16, -0.09, 3.14], "N3": [-0.61, 3.08, -0.31], "N9": [-2.08, -2.34, -0.63], "N33": [1.94, 0.46, 2.6], "N5": [2.46, 2.24, 0.05], "N1": [1.16, -3.22, -0.02], "N4": [3.34, -0.81, 0.14], "Si188": [3.23, -0.71, -1.59], "N244": [-2.84, -0.43, -2.82], "Si187": [0.36, -1.73, -3.66], "Ga54": [-1.98, -2.3, 3.11], "Ga46": [1.0, -3.06, 3.13], "N249": [3.48, -2.3, -2.21], "N259": [4.31, 0.33, -2.34], "N248": [-4.63, 1.19, -2.58], "Si189": [-4.16, 0.07, -3.9], "N257": [-3.54, 0.99, -5.24], "N235": [-5.48, -0.9, -4.34]}}, "change of HSE06's formation energy in a cell of twice the area, eV": 0.2, "higher_forms_without_the_electronic_search": {"r²SCAN": [{"eV_higher": 0.77, "net_spin_moment_mu_B": 0, "new_bonds_angstrom": {"Ga18–Si192": 2.31, "Ga28–Si192": 2.6}, "broken_bonds_angstrom": {"Si192–N244": 3.43}}, {"eV_higher": 0.92, "net_spin_moment_mu_B": 0, "new_bonds_angstrom": {"Ga16–Ga18": 2.68, "Ga28–Si192": 2.42}}, {"eV_higher": 1.17, "net_spin_moment_mu_B": 0, "new_bonds_angstrom": {"Ga16–Si192": 2.47, "Ga18–Ga28": 2.73}}]}}, {"charge": "−2", "formation_energy_eV": {"HSE06": 9.43, "HISS": 10.58, "r²SCAN": 8.33}, "in_HSE06": {"net_spin_moment_mu_B": 1, "atoms": [{"atom": "Si192", "bonds_angstrom": {"N274": 1.697, "N254": 1.71, "Si188": 2.361, "Ga18": 2.436}, "bond_angles_degrees": [73.6, 100.6, 108.1, 117.6, 123.2, 131.2], "iao_charge": 0.8, "iao_charge_in_the_clean_stack": 1.43}, {"atom": "Ga28", "bonds_angstrom": {"N43": 1.995, "N10": 2.022, "N3": 2.147}, "bond_angles_degrees": [100.3, 106.6, 106.7], "iao_charge": 0.49, "iao_charge_in_the_clean_stack": 0.83}, {"atom": "Ga16", "bonds_angstrom": {"N1": 1.833, "N274": 1.93, "N9": 1.936}, "bond_angles_degrees": [97.2, 103.3, 125.0], "iao_charge": 0.77, "iao_charge_in_the_clean_stack": 0.83}, {"atom": "Ga18", "bonds_angstrom": {"N5": 1.872, "N33": 1.949, "N4": 1.995, "Si192": 2.436}, "bond_angles_degrees": [85.4, 88.6, 104.5, 109.6, 113.0, 152.9], "iao_charge": 0.56, "iao_charge_in_the_clean_stack": 0.85}, {"atom": "N31", "bonds_angstrom": {"Ga54": 1.879, "Ga47": 1.884, "Ga46": 1.896}, "bond_angles_degrees": [110.2, 110.4, 110.5], "iao_charge": -0.89, "iao_charge_in_the_clean_stack": -0.86}, {"atom": "Si188", "bonds_angstrom": {"N259": 1.687, "N249": 1.731, "N4": 1.741, "Si192": 2.361}, "bond_angles_degrees": [93.7, 107.0, 108.4, 111.3, 115.4, 120.5], "iao_charge": 1.17, "iao_charge_in_the_clean_stack": 1.49}, {"atom": "N274", "bonds_angstrom": {"Si187": 1.689, "Si192": 1.697, "Ga16": 1.93}, "bond_angles_degrees": [100.7, 114.4, 140.5], "iao_charge": -1.11, "iao_charge_in_the_clean_stack": -1.07}, {"atom": "Si189", "bonds_angstrom": {"N235": 1.693, "N257": 1.748, "N244": 1.777, "N248": 1.793}, "bond_angles_degrees": [86.0, 108.4, 110.8, 111.2, 111.5, 125.3], "iao_charge": 1.47, "iao_charge_in_the_clean_stack": 1.46}], "distances_across_the_defect_angstrom": {"Si192–Ga18": 2.44, "Si192–Ga16": 2.8, "Ga28–Ga18": 3.08, "Si192–Ga28": 3.1, "Ga28–Ga16": 3.17, "Ga16–Ga18": 3.43}, "new_bonds_angstrom": {"Ga16–N274": 1.93, "Ga18–Si192": 2.44, "Si188–Si192": 2.36, "Si189–N244": 1.78, "Si223–N250": 2.12}, "broken_bonds_angstrom": {"Ga16–N31": 2.78, "Si188–N274": 3.15, "Si189–N273": 3.24, "Si192–N244": 4.14}, "largest_move_of_a_host_atom_angstrom": {"within 5 Å": 1.17, "beyond": 1.04}, "hirshfeld_spins": {"Ga28": 0.21, "Si192": 0.16, "Ga18": 0.09, "Ga16": 0.07}, "hyperfine_couplings_MHz": [{"atom": "Ga28", "isotope": "Ga-69", "isotropic": 1837.2, "principal_values": [1792.7, 1799.1, 1919.7]}, {"atom": "Ga18", "isotope": "Ga-69", "isotropic": 470.5, "principal_values": [437.3, 441.1, 533.0]}, {"atom": "Ga16", "isotope": "Ga-69", "isotropic": 220.2, "principal_values": [208.5, 208.7, 243.5]}, {"atom": "Si192", "isotope": "Si-29", "isotropic": -114.5, "principal_values": [-162.1, -93.2, -88.2]}], "localised_orbitals": [{"eV": 2.71, "spin": "up", "filling": 1.0, "share_on_the_near_atoms": 0.74, "largest_shares": {"Ga28": 0.2, "Si192": 0.15, "Ga18": 0.09, "Si188": 0.07}}, {"eV": 3.87, "spin": "down", "filling": 0.0, "share_on_the_near_atoms": 0.69, "largest_shares": {"Ga28": 0.18, "Si192": 0.14, "Ga18": 0.09, "Ga16": 0.06}}, {"eV": 4.78, "spin": "up", "filling": 0.0, "share_on_the_near_atoms": 0.67, "largest_shares": {"Ga16": 0.2, "Ga28": 0.13, "N3": 0.05, "N1": 0.04}}, {"eV": 4.91, "spin": "down", "filling": 0.0, "share_on_the_near_atoms": 0.56, "largest_shares": {"Ga16": 0.16, "Ga28": 0.1, "N3": 0.04, "N1": 0.04}}], "included_correction_for_periodic_images_eV": 0.27, "near_atoms_angstrom": {"Ga28": [-1.03, 1.09, 0.47], "Ga16": [-0.24, -1.89, -0.27], "Si192": [1.08, 0.17, -1.61], "Ga18": [2.0, 0.55, 0.61], "N274": [0.18, -1.21, -2.02], "N254": [0.41, 1.51, -2.43], "N43": [-1.15, 1.27, 2.45], "N10": [-2.91, 0.81, -0.21], "N31": [-0.29, -1.8, 2.51], "Ga47": [0.14, -0.07, 3.12], "N3": [-0.62, 3.05, -0.3], "N9": [-2.1, -2.32, -0.61], "N33": [1.92, 0.47, 2.56], "N1": [1.09, -3.12, 0.03], "N5": [2.46, 2.28, 0.07], "N4": [3.37, -0.82, 0.11], "Si188": [3.27, -0.73, -1.63], "N244": [-2.83, -0.44, -2.8], "Si187": [0.39, -1.74, -3.61], "Ga54": [-2.01, -2.29, 3.11], "Ga46": [0.99, -3.06, 3.11], "N249": [3.56, -2.33, -2.23], "N259": [4.36, 0.32, -2.37], "N248": [-4.62, 1.2, -2.61], "Si189": [-4.14, 0.06, -3.9], "N257": [-3.51, 0.98, -5.25], "N235": [-5.45, -0.91, -4.36]}}, "change of HSE06's formation energy in a cell of twice the area, eV": 0.16, "higher_forms_without_the_electronic_search": {"r²SCAN": [{"eV_higher": 0.94, "net_spin_moment_mu_B": 1, "new_bonds_angstrom": {"Ga16–Si192": 2.5, "Ga18–Si192": 2.31, "Ga28–Si192": 2.48}, "broken_bonds_angstrom": {"Si192–N244": 3.35}}]}}, {"charge": "−3", "formation_energy_eV": {"HSE06": 12.76, "HISS": 14.33, "r²SCAN": 11.1}, "in_HSE06": {"net_spin_moment_mu_B": 0, "atoms": [{"atom": "Si192", "bonds_angstrom": {"N274": 1.7, "N254": 1.723, "Si188": 2.327, "Ga18": 2.365}, "bond_angles_degrees": [75.5, 101.3, 106.6, 116.9, 122.9, 132.4], "iao_charge": 0.74, "iao_charge_in_the_clean_stack": 1.43}, {"atom": "Ga28", "bonds_angstrom": {"N43": 2.009, "N10": 2.035, "Ga16": 2.657}, "bond_angles_degrees": [100.7, 107.7, 119.5], "iao_charge": 0.43, "iao_charge_in_the_clean_stack": 0.83}, {"atom": "Ga16", "bonds_angstrom": {"N1": 1.886, "N274": 1.969, "N9": 1.985, "Ga28": 2.657}, "bond_angles_degrees": [94.2, 96.6, 96.7, 97.8, 116.3, 143.0], "iao_charge": 0.64, "iao_charge_in_the_clean_stack": 0.83}, {"atom": "Ga18", "bonds_angstrom": {"N5": 1.879, "N33": 1.992, "N4": 2.018, "Si192": 2.365}, "bond_angles_degrees": [85.4, 92.1, 102.3, 107.6, 114.1, 153.1], "iao_charge": 0.52, "iao_charge_in_the_clean_stack": 0.85}, {"atom": "N3", "bonds_angstrom": {"Si209": 1.774, "Ga21": 1.943, "Ga29": 1.96}, "bond_angles_degrees": [107.3, 115.5, 119.4], "iao_charge": -0.91, "iao_charge_in_the_clean_stack": -0.88}, {"atom": "N31", "bonds_angstrom": {"Ga54": 1.857, "Ga47": 1.867, "Ga46": 1.87}, "bond_angles_degrees": [112.7, 113.3, 113.6], "iao_charge": -0.91, "iao_charge_in_the_clean_stack": -0.86}, {"atom": "Si188", "bonds_angstrom": {"N259": 1.691, "N249": 1.736, "N4": 1.745, "Si192": 2.327}, "bond_angles_degrees": [93.1, 106.7, 108.3, 111.5, 114.6, 122.0], "iao_charge": 1.14, "iao_charge_in_the_clean_stack": 1.49}, {"atom": "N274", "bonds_angstrom": {"Si187": 1.677, "Si192": 1.7, "Ga16": 1.969}, "bond_angles_degrees": [98.8, 113.8, 144.6], "iao_charge": -1.1, "iao_charge_in_the_clean_stack": -1.07}], "distances_across_the_defect_angstrom": {"Si192–Ga18": 2.37, "Ga28–Ga16": 2.66, "Si192–Ga16": 2.79, "Ga28–Ga18": 3.06, "Si192–Ga28": 3.13, "Ga16–Ga18": 3.34}, "new_bonds_angstrom": {"Ga16–Ga28": 2.66, "Ga16–N274": 1.97, "Ga18–Si192": 2.37, "Si188–Si192": 2.33, "Si189–N244": 1.77, "Si223–N250": 2.11}, "broken_bonds_angstrom": {"N3–Ga28": 2.51, "Ga16–N31": 2.81, "Si188–N274": 3.14, "Si189–N273": 3.25, "Si192–N244": 4.2}, "largest_move_of_a_host_atom_angstrom": {"within 5 Å": 1.23, "beyond": 1.05}, "localised_orbitals": [{"eV": 2.85, "spin": "both", "filling": 1.0, "share_on_the_near_atoms": 0.74, "largest_shares": {"Si192": 0.16, "Ga28": 0.13, "Ga18": 0.11, "Ga16": 0.09}}, {"eV": 5.23, "spin": "both", "filling": 0.0, "share_on_the_near_atoms": 0.42, "largest_shares": {"Ga28": 0.13, "Ga16": 0.07, "Si201": 0.05, "N3": 0.04}}], "included_correction_for_periodic_images_eV": 0.73, "near_atoms_angstrom": {"Ga28": [-1.06, 0.75, 0.53], "Ga16": [-0.33, -1.7, -0.18], "Si192": [1.14, 0.18, -1.62], "Ga18": [1.99, 0.59, 0.55], "N274": [0.19, -1.18, -2.0], "N254": [0.44, 1.52, -2.45], "N43": [-1.15, 1.24, 2.47], "N10": [-2.96, 0.81, -0.21], "N3": [-0.6, 3.07, -0.32], "Ga47": [0.16, -0.07, 3.15], "N1": [0.99, -3.02, 0.1], "N31": [-0.3, -1.81, 2.63], "N33": [1.92, 0.47, 2.53], "N9": [-2.14, -2.36, -0.64], "N5": [2.49, 2.34, 0.1], "N4": [3.38, -0.81, 0.09], "Si209": [-0.58, 2.86, -2.08], "Ga21": [1.11, 3.5, 0.49], "Si188": [3.28, -0.73, -1.65], "Si187": [0.39, -1.72, -3.58], "N244": [-2.84, -0.45, -2.8], "Ga54": [-2.02, -2.3, 3.12], "Ga46": [1.0, -3.06, 3.12], "Ga29": [-1.94, 4.24, 0.49], "N249": [3.59, -2.34, -2.24], "N259": [4.39, 0.32, -2.37]}}, "change of HSE06's formation energy in a cell of twice the area, eV": 0.18, "higher_forms_without_the_electronic_search": {"r²SCAN": [{"eV_higher": 1.38, "net_spin_moment_mu_B": 0, "new_bonds_angstrom": {"Ga16–Si192": 2.35, "Ga18–Si192": 2.3, "Ga28–Si192": 2.38}, "broken_bonds_angstrom": {"Si192–N244": 3.32}}, {"eV_higher": 1.86, "net_spin_moment_mu_B": 0, "new_bonds_angstrom": {"Ga16–Ga28": 2.56, "Ga18–Si192": 2.34, "Ga28–Si192": 2.3}, "broken_bonds_angstrom": {"N3–Ga28": 2.86, "Si192–N244": 3.39}}]}}], "to_add_to_HSE06's_formation_energies_eV": {"with N from GaN that is in equilibrium with the element Ga": -1.12}, "charges_tried_and_not_held": {"HSE06": {"−4": "an electron lay in the stack's own empty states, wholly or in part"}, "r²SCAN": {"+4": "a hole lay in the stack's own filled states, wholly or in part", "+3": "a hole lay in the stack's own filled states, wholly or in part", "+2": "a hole lay in the stack's own filled states, wholly or in part", "−4": "an electron lay in the stack's own empty states, wholly or in part"}}, "agreement_of_the_functionals": {"formation_energies_of_one_sign": "5 of 5"}, "run_times": ["r²SCAN relaxation in our DFT code, 38 runs (291 to 292 atoms): 60 to 2,342 s each on 16 vCPUs (AMD EPYC, Intel Xeon, Intel Xeon 6975P-C).", "search of the defect's forms with the learned potential PET-MAD, 2 runs (291 atoms): 542 to 769 s each on 16 vCPUs (AMD EPYC).", "r²SCAN single point with a search for lower states in our DFT code (292 atoms): 124 s on 16 vCPUs (AMD EPYC).", "r²SCAN rough single points on the proposed forms in our DFT code, 4 runs (291 atoms): 62 to 224 s each on 16 vCPUs (AMD EPYC, AMD EPYC 9755, Intel Xeon).", "relaxations with a learned potential, and not DFT, 10 runs (291 atoms): 8 to 18 s each on one shared H100.", "r²SCAN relaxation in our DFT code, 20 runs (291 to 292 atoms): 13 to 46 s each on one H100.", "r²SCAN single point with a search for lower states in our DFT code, 5 runs (291 atoms): 12 to 17 s each on one H100.", "HSE06 relaxation in our DFT code (292 atoms): 520 s on 16 vCPUs (AMD EPYC).", "HSE06 single point with a search for lower states in our DFT code (292 atoms): 599 s on 32 vCPUs (AMD EPYC).", "HSE06 relaxation in our DFT code, 12 runs (291 to 584 atoms): 18 to 110 s each on one H100.", "HSE06 single point with a search for lower states in our DFT code, 12 runs (291 atoms): 38 to 58 s each on one H100.", "HISS single point with a search for lower states in our DFT code, 5 runs (291 atoms): 53 to 59 s each on one H100.", "HISS single point with a search for lower states in our DFT code (292 atoms): 620 s on 32 vCPUs (AMD EPYC).", "TASK single point with a search for lower states in our DFT code, 5 runs (291 atoms): 13 to 19 s each on one H100.", "TASK single point with a search for lower states in our DFT code (292 atoms): 135 s on 16 vCPUs (AMD EPYC)."]}